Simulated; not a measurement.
{"formula": "CdAlAsSe", "space_group": "R3m", "property": "point defect", "of": {"defect": "Si on Al's site"}, "method": {"name": "HSE06 supercell at one k-point, with the atoms held where r²SCAN+rVV10 left them after a search in PBEsol, and corrected for its size", "program": "VASP 6.6.1, with our DFT code for the band gap and the permittivities, and pydefect 0.10.1 for the correction", "known_error": "Twenty donors' levels were 0.13 eV from measured ones on average, but the eight deeper than 0.1 eV were 0.3 off and the worst 1.2."}, "notes": ["Charges from +1 to −1 were calculated, in a supercell of 48 atoms whose images lie 11.0 Å apart. There, at one mean-value k-point, away from Γ, VASP relaxed ten defect structures with PBEsol, and then, with r²SCAN+rVV10, the best at each charge that the defect held. A relaxation stops, often at its first step in the second functional, once it is predicted to gain under 4 meV more in the first or 8 meV in the second, and that gain is counted. One that runs out of steps may have up to 50 meV left. The size correction (after Kumagai and Oba) uses a static permittivity of 10.0 to 10.5 by axis.", "Only the nearest neighbours are listed, so longer bonds may be left out.", "A shallow level's depth isn't the hybrid's own, since the model takes its mass and permittivity from the study in r²SCAN.", "The remaining notes are on the crystal's structure and ground state.", "The gap in r²SCAN+rVV10 is typically 20 to 30% too narrow, by our tests."], "values": {"host_band_gap_eV": 2.01, "stable_charges": [1, 0], "transition_levels": [{"charges": "+1/0", "above_valence_band_eV": 1.99, "below_conduction_band_eV": 0.02, "kind": "shallow donor"}]}, "structure": {"cell": {"a": 4.104, "c": 20.663}, "sites": [["Cd", "3a", 0, 0, 0], ["Al", "3a", 0, 0, 0.4935], ["As", "3a", 0, 0, 0.1254], ["Se", "3a", 0, 0, 0.6105]], "relaxed_in": "r²SCAN+rVV10", "starting_structure": "a calculated one, made by putting other elements into a structure from the Materials Project or the Crystallography Open Database and relaxing it with the learned potential PET-OMat"}, "ground_state": {"method": "r²SCAN+rVV10", "program": "our DFT code", "energy_above_hull_meV_per_atom": 11, "magnetic_order": "none"}, "notes_on_the_results": {"notes": ["VASP then ran HSE06 on three of the defect's structures and on the perfect cell, with the atoms held. Those are the states that were stable in r²SCAN or might become so, and the hybrid hasn't tested any other charge. The valence-band top is the perfect cell's highest level, moved by r²SCAN's step from its k-point to the true top, and the gap of 2.0 eV is HSE06's by our DFT code.", "As the Fermi level rises through the gap, the defect's charge goes from +1 to 0. (+1/0) is shallow: no deeper state of its electron was found, and a hydrogen-like model with a calculated band mass of 0.13 free-electron masses binds it by roughly 0.017 eV. No negative state was found to be stable in the gap (though the crossing (+1/−1) lies only 0.23 eV inside the conduction band).", "Counting from the valence-band top, the study from r²SCAN+rVV10's energies, in the same gap, has (+1/0) shallow, about 0.017 eV from the conduction-band bottom by a hydrogen-like model.", "At a charge of +1, it has 1 Se at 2.33 Å and 3 As at 2.41 Å, where Al had 1 Se at 2.42 Å and 3 As at 2.48 Å."]}, "run_times": {"this_property": ["Our DFT code, r²SCAN single point, 2 runs (4 atoms): 6 s (108 k-points) and 7 s (400 k-points) on 4 vCPUs (Intel Xeon 6975P-C).", "Our DFT code, r²SCAN single point with band energies, 3 runs (4 atoms): from 4 s (108 k-points, bands at 3 k-points) to 10 s (108 k-points, bands at 68 k-points) on 4 vCPUs, summing to 21 s.", "Our DFT code, HSE06 single point (4 atoms, 108 k-points): 13 s on 16 vCPUs (AMD EPYC).", "Our DFT code, r²SCAN DFPT Γ-point phonons, permittivity and Born charges with their ground state (4 atoms, 196 k-points, 9×9×9 k-mesh for the density and further k-points of its own for the field's response): 78 s on 4 vCPUs (AMD EPYC).", "pydefect, finite-size charge corrections, 12 runs: 2 to 3 s each on 4 vCPUs, summing to 28 s.", "Its runs, timed or not, include those on the perfect crystal, and the semilocal search for the defect's structures."]}}